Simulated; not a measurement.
{"material": "amorphous SiO₂/largely crystalline HfO₂ with an oxide layer of 75% Eu and 25% Rb", "family": "dipole layers between amorphous silica and largely crystalline hafnia", "design": {"dopant": "Rb", "codopant": "Eu", "share": 75}, "added_cations_1e14_per_cm2": {"Eu": 5.44, "Rb": 1.81}, "method": "Learned potentials made this structure. NEP89 quenched the two films, and PET-MAD relaxed them, and then, with every mass set to 25 u, melted the middle of the stack at 5000 K, held it at 3200 K for 4.5 ps, cooled it to 1400 K in 9 ps and then to 100 K, and relaxed it. r²SCAN in VASP at 420 eV (PAW, Γ point, dipole correction) then relaxed it for up to 12 steps, towards 0.12 eV/Å. Atoms tagged 0 stayed where the potentials put them, and those tagged 2 moved as one body. A threshold shift is the vacuum step of a blank, which is the same stack with a layer of HfO₂, less this stack's. The learned potential is poor for open 4f shells, so it melted Y in place of Eu, and only the DFT relaxation tells the two apart. There Eu is trivalent, with its 4f electrons held in the core, so their levels are left out of the gap. Our DFT code has no PAW file of Eu, Gd or Yb with 4f in the core, so VASP calculated these cells. The undoped ones are our DFT code's.", "check_against_measurements": "This method missed its check: for six elements, differences between mean shifts were 0.32 V off, where 0.25 was allowed and predicting no change gives 0.44. That supports a large change's direction, and not its size. The other quantities are unchecked. No measured shift was compared for Eu. No measured shift was compared for Rb.", "limits": "There is no silicon channel, gate metal or fixed charge, and the layer was put at the interface by hand. The potentials have no explicit long-range electrostatics. PET-MAD's energies favour large dipoles more than r²SCAN's do, so it probably exaggerates differences between layers. The slab's free faces can set its gap. The melt's height is fixed by an assumed volume for each oxide, which the added thickness mostly repeats.", "note": "This is one small glass. Its step scatters from glass to glass by 0.6 to 1.2 V, depending on the layer, so only the mean of many is a prediction. A state's shares are of its weight inside VASP's PAW spheres, and another division would give other shares.", "zero_of_the_shifts": "The blank only adds HfO₂ to HfO₂, which should shift nothing, yet its vacuum step lies 0.26 ± 0.05 V from that of the stack with no layer, for an unknown cause. So the zero of these shifts is unsure by about that much, and those from the blank were mostly more negative than the measured ones.", "threshold_shift_of_all_cells_V": {"mean": -0.809, "standard_error": 0.083, "cells": 127, "mean_from_the_stack_with_no_layer": -0.547}, "r2SCAN": {"vacuum_step_hafnia_less_silica_eV": 0.615, "slab_gap_eV": 3.888, "highest_filled_state_shares": {"O": 0.91, "Si": 0.0, "Hf": 0.02, "Eu": 0.07, "Rb": 0.0}, "lowest_empty_state_shares": {"O": 0.57, "Si": 0.4, "Hf": 0.0, "Eu": 0.01, "Rb": 0.01}, "threshold_shift_V": -1.069, "largest_force_left_eV_per_angstrom": 0.112, "dopants": {"Eu": {"effective_coordination_number": 5.83, "oxygen_bond_angstrom": 2.33, "share_of_its_oxygens_on_Si": 0.39, "share_of_its_oxygens_on_Hf": 0.71}, "Rb": {"effective_coordination_number": 6.01, "oxygen_bond_angstrom": 2.978, "share_of_its_oxygens_on_Si": 0.91, "share_of_its_oxygens_on_Hf": 0.18}}, "Si_O_Si_bridges": 41, "oxygens_on_one_Si": 14, "O_O_bonds": 0}, "structure_from_the_learned_potentials": {"cell_angstrom": [10.5, 10.5, 30.0], "elements": "O O Si Si Si O O O Si O O Si O O Si O Si O Si Si O O O O O Si O Si O O O O Si O Si Si O O Si O O O O Si O O O O O O Si O O Si O O O O O O Si O Si O Si Si O O O Si Si O O O O O O O Hf O O Hf O Hf O Hf Hf O Hf O Hf Hf O O Hf O O O Hf O O O O O O Hf O O Hf O O Hf O O Hf O Hf O Hf O Hf Hf Hf O Hf O Hf O O O Hf O O O O O O O O O Hf O O Hf O Eu Eu O O Eu O Eu O Rb O Eu O Rb O O O Eu", "tags": "111000111001100110111010000111100000001000100111101011110011111010111000221111211121221112211211222122211221112111112111122122111212121122111112111111111111111111", "positions_angstrom": [[6.264, 0.453, 11.043], [9.033, 10.185, 11.2], [1.588, 4.482, 11.25], [5.177, 0.056, 7.194], [10.236, 8.836, 7.58], [8.065, 0.122, 8.894], [4.476, 2.26, 12.918], [0.818, 0.828, 10.528], [8.646, 0.504, 15.048], [1.141, 4.42, 7.974], [4.697, 5.555, 6.014], [4.435, 3.748, 12.376], [8.11, 1.152, 13.649], [2.021, 5.082, 5.609], [1.091, 3.98, 6.408], [0.491, 4.596, 12.402], [2.641, 8.873, 12.086], [6.965, 6.523, 7.157], [7.601, 10.143, 10.384], [4.97, 5.01, 9.836], [1.234, 5.722, 10.162], [5.476, 10.496, 8.757], [8.158, 6.603, 9.611], [4.266, 1.364, 6.795], [8.49, 2.088, 7.165], [3.159, 6.142, 6.14], [2.283, 10.496, 5.824], [4.771, 0.105, 10.303], [2.645, 7.385, 12.631], [1.657, 3.088, 10.347], [5.61, 6.419, 10.352], [9.384, 10.019, 6.784], [2.674, 8.983, 6.338], [4.204, 9.258, 6.915], [2.622, 1.268, 6.808], [8.585, 3.684, 6.821], [8.774, 4.814, 8.001], [2.877, 6.382, 7.727], [2.106, 1.595, 9.897], [6.706, 0.15, 6.588], [2.934, 7.616, 5.456], [1.292, 8.655, 7.169], [3.763, 5.2, 17.796], [8.154, 0.487, 7.316], [1.854, 2.555, 6.229], [6.961, 8.667, 10.441], [3.395, 4.883, 9.572], [2.729, 9.966, 13.345], [5.318, 3.91, 10.977], [9.471, 7.399, 7.388], [6.154, 4.44, 14.635], [7.084, 4.106, 6.23], [7.564, 6.759, 12.188], [0.048, 9.896, 10.584], [3.655, 1.314, 10.359], [7.333, 7.34, 14.899], [10.009, 3.853, 5.975], [5.543, 4.683, 8.378], [4.596, 10.269, 15.218], [2.96, 4.422, 12.161], [7.052, 7.088, 10.691], [7.61, 4.863, 13.995], [3.097, 9.749, 14.941], [2.164, 1.002, 8.367], [8.024, 6.429, 13.718], [2.068, 5.464, 8.79], [1.126, 9.035, 11.414], [3.904, 9.381, 11.026], [9.759, 1.436, 15.793], [8.352, 6.4, 8.02], [6.032, 5.204, 6.904], [10.206, 9.215, 9.161], [9.411, 3.346, 22.9], [1.905, 10.207, 22.281], [9.872, 1.744, 21.023], [0.701, 6.987, 16.117], [10.233, 8.961, 17.396], [4.8, 3.328, 19.791], [3.348, 8.607, 22.729], [0.15, 8.746, 20.13], [2.918, 8.066, 20.805], [9.266, 7.784, 15.912], [9.99, 8.691, 24.544], [5.865, 3.865, 21.376], [1.936, 1.612, 24.206], [3.117, 1.57, 22.543], [8.805, 9.165, 18.968], [5.099, 5.783, 21.459], [1.648, 8.55, 17.021], [4.165, 3.389, 22.696], [8.722, 1.428, 22.695], [0.718, 0.144, 20.55], [8.483, 6.008, 17.022], [6.846, 4.763, 23.44], [5.991, 10.1, 21.392], [5.752, 5.318, 15.928], [9.802, 7.041, 22.658], [7.248, 7.754, 24.471], [5.973, 6.627, 23.519], [4.67, 1.56, 17.644], [9.916, 10.182, 22.404], [1.54, 3.563, 22.406], [2.017, 8.658, 24.36], [4.499, 0.744, 20.594], [4.902, 8.062, 17.289], [0.662, 6.933, 24.119], [1.759, 6.822, 22.421], [2.036, 1.879, 20.765], [8.775, 5.085, 18.795], [2.395, 5.21, 20.569], [1.928, 5.038, 24.429], [3.499, 1.71, 19.207], [1.769, 4.57, 15.508], [7.291, 0.256, 19.035], [8.304, 1.94, 19.521], [7.609, 4.783, 20.725], [8.755, 5.25, 22.66], [9.86, 3.212, 18.941], [0.912, 3.727, 20.304], [5.104, 4.76, 13.456], [1.032, 6.89, 20.413], [3.059, 5.183, 22.72], [0.548, 3.395, 24.1], [6.068, 2.973, 15.276], [8.418, 8.55, 23.066], [9.932, 1.43, 24.388], [6.866, 7.137, 20.379], [5.643, 8.624, 19.775], [7.454, 3.395, 18.408], [7.415, 10.344, 23.064], [6.455, 6.936, 16.849], [9.952, 5.221, 24.441], [0.384, 5.456, 18.782], [5.432, 8.398, 22.282], [10.199, 5.18, 21.064], [2.079, 7.245, 18.462], [3.978, 6.774, 23.781], [4.343, 0.031, 22.967], [8.663, 7.077, 19.483], [7.512, 6.87, 22.213], [1.886, 5.104, 17.366], [9.807, 0.511, 18.931], [7.158, 2.03, 21.341], [0.724, 10.28, 23.994], [7.866, 9.018, 20.927], [5.956, 1.127, 14.094], [1.359, 6.124, 13.987], [2.017, 10.484, 16.001], [7.682, 8.559, 17.333], [0.656, 1.386, 17.35], [9.593, 6.694, 14.044], [5.831, 10.132, 17.338], [9.272, 9.494, 14.902], [1.287, 2.033, 13.672], [1.99, 0.192, 18.822], [5.465, 3.7, 17.555], [7.221, 0.401, 15.888], [8.535, 3.255, 11.701], [6.259, 6.042, 18.695], [1.949, 3.132, 18.347], [2.785, 8.213, 15.369], [4.091, 6.941, 19.232]]}, "structure_after_r2SCAN": {"cell_angstrom": [10.5, 10.5, 30.0], "elements": "O O Si Si Si O O O Si O O Si O O Si O Si O Si Si O O O O O Si O Si O O O O Si O Si Si O O Si O O O O Si O O O O O O Si O O Si O O O O O O Si O Si O Si Si O O O Si Si O O O O O O O Hf O O Hf O Hf O Hf Hf O Hf O Hf Hf O O Hf O O O Hf O O O O O O Hf O O Hf O O Hf O O Hf O Hf O Hf O Hf Hf Hf O Hf O Hf O O O Hf O O O O O O O O O Hf O O Hf O Eu Eu O O Eu O Eu O Rb O Eu O Rb O O O Eu", "tags": "111000111001100110111010000111100000001000100111101011110011111010111000221111211121221112211211222122211221112111112111122122111212121122111112111111111111111111", "positions_angstrom": [[6.278, 0.446, 11.049], [9.039, 10.106, 11.188], [1.639, 4.472, 11.231], [5.177, 0.056, 7.194], [10.236, 8.836, 7.58], [8.065, 0.122, 8.894], [4.5, 2.283, 12.913], [0.814, 0.811, 10.524], [8.903, 0.528, 14.887], [1.141, 4.42, 7.974], [4.697, 5.555, 6.014], [4.494, 3.753, 12.344], [8.374, 1.162, 13.476], [2.021, 5.082, 5.609], [1.091, 3.98, 6.408], [0.552, 4.548, 12.385], [2.738, 8.825, 11.961], [6.965, 6.523, 7.157], [7.61, 10.123, 10.379], [4.982, 5.0, 9.839], [1.231, 5.711, 10.154], [5.476, 10.496, 8.757], [8.172, 6.62, 9.593], [4.266, 1.364, 6.795], [8.49, 2.088, 7.165], [3.159, 6.142, 6.14], [2.283, 10.496, 5.824], [4.791, 0.1, 10.28], [2.822, 7.324, 12.43], [1.696, 3.075, 10.332], [5.655, 6.377, 10.388], [9.384, 10.019, 6.784], [2.674, 8.983, 6.338], [4.204, 9.258, 6.915], [2.622, 1.268, 6.808], [8.585, 3.684, 6.821], [8.774, 4.814, 8.001], [2.877, 6.382, 7.727], [2.114, 1.572, 9.906], [6.706, 0.15, 6.588], [2.934, 7.616, 5.456], [1.292, 8.655, 7.169], [4.08, 5.274, 17.559], [8.154, 0.487, 7.316], [1.854, 2.555, 6.229], [6.91, 8.676, 10.352], [3.401, 4.907, 9.574], [2.913, 9.926, 13.187], [5.314, 3.835, 10.903], [9.471, 7.399, 7.388], [6.39, 4.508, 14.432], [7.084, 4.106, 6.23], [7.709, 6.915, 12.125], [0.068, 9.86, 10.598], [3.66, 1.29, 10.367], [7.612, 7.415, 14.783], [10.009, 3.853, 5.975], [5.543, 4.683, 8.378], [4.862, 10.2, 15.019], [3.019, 4.443, 12.142], [7.074, 7.113, 10.671], [7.827, 4.938, 13.768], [3.358, 9.706, 14.763], [2.164, 1.002, 8.367], [8.27, 6.509, 13.594], [2.068, 5.464, 8.79], [1.182, 9.003, 11.377], [3.938, 9.323, 10.858], [10.006, 1.468, 15.626], [8.352, 6.4, 8.02], [6.032, 5.204, 6.904], [10.206, 9.215, 9.161], [9.786, 3.453, 22.67], [2.28, 10.314, 22.051], [10.262, 1.85, 20.81], [0.973, 6.994, 15.991], [10.554, 9.009, 17.221], [5.158, 3.409, 19.625], [3.723, 8.714, 22.5], [0.506, 8.836, 19.933], [3.267, 8.213, 20.612], [9.559, 7.837, 15.779], [10.365, 8.798, 24.315], [6.252, 3.96, 21.19], [2.311, 1.719, 23.976], [3.492, 1.677, 22.313], [9.164, 9.241, 18.793], [5.478, 5.879, 21.248], [1.945, 8.555, 16.861], [4.54, 3.496, 22.466], [9.098, 1.535, 22.466], [1.094, 0.224, 20.349], [8.81, 6.058, 16.825], [7.222, 4.87, 23.211], [6.377, 10.187, 21.175], [6.056, 5.408, 15.72], [10.177, 7.148, 22.429], [7.624, 7.86, 24.241], [6.348, 6.734, 23.29], [4.916, 1.646, 17.413], [10.291, 10.289, 22.175], [1.916, 3.67, 22.177], [2.392, 8.765, 24.13], [4.9, 0.81, 20.342], [5.189, 8.081, 17.101], [1.037, 7.04, 23.89], [2.134, 6.929, 22.191], [2.403, 1.972, 20.57], [9.113, 5.154, 18.581], [2.751, 5.325, 20.351], [2.304, 5.145, 24.199], [3.844, 1.806, 19.035], [1.988, 4.471, 15.433], [7.667, 0.344, 18.895], [8.688, 2.027, 19.328], [7.98, 4.897, 20.514], [9.131, 5.357, 22.431], [10.228, 3.291, 18.727], [1.269, 3.81, 20.12], [5.262, 4.805, 13.311], [1.324, 6.969, 20.238], [3.434, 5.29, 22.491], [0.923, 3.502, 23.871], [6.355, 3.03, 15.035], [8.794, 8.657, 22.836], [10.307, 1.537, 24.158], [7.246, 7.212, 20.168], [6.056, 8.715, 19.534], [7.823, 3.452, 18.23], [7.79, 10.45, 22.834], [6.751, 6.998, 16.686], [10.327, 5.328, 24.211], [0.706, 5.526, 18.613], [5.808, 8.505, 22.053], [10.576, 5.266, 20.882], [2.372, 7.298, 18.308], [4.353, 6.881, 23.551], [4.719, 0.138, 22.738], [9.044, 7.141, 19.285], [7.888, 6.974, 21.998], [2.194, 5.147, 17.231], [10.167, 0.582, 18.746], [7.545, 2.17, 21.132], [1.099, 10.387, 23.764], [8.242, 9.087, 20.723], [6.17, 1.113, 13.901], [1.591, 6.091, 13.903], [2.311, 10.46, 15.824], [8.014, 8.588, 17.191], [1.011, 1.505, 17.148], [9.84, 6.752, 13.892], [6.102, 10.167, 17.278], [9.541, 9.522, 14.734], [1.533, 2.035, 13.61], [2.356, 0.284, 18.645], [5.803, 3.761, 17.358], [7.483, 0.425, 15.729], [8.77, 3.182, 11.607], [6.636, 6.086, 18.504], [2.319, 3.249, 18.237], [3.042, 8.168, 15.183], [4.42, 6.94, 19.124]]}, "run_times": ["melt and quench of 2 cells with the learned potential PET-MAD, 64 runs (162 atoms): 2,958 to 5,435 s each on 4 vCPUs (AMD EPYC, Intel Xeon).", "r²SCAN relaxation in VASP, 127 runs (162 atoms): 1,085 to 6,194 s each on 16 vCPUs (AMD EPYC, Intel Xeon).", "HSE06 single point in VASP, 4 runs (162 atoms): 1,265 to 1,934 s each on 16 vCPUs (AMD EPYC, Intel Xeon)."]}